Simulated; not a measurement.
{"formula": "AgVO2F2", "space_group": "P2_1/m", "property": "large polarons", "method": {"name": "r²SCAN, by Fröhlich's model and Feynman's solution of it, from the band masses, the Born charges and the vibrations at Γ", "program": "dft", "known_error": "In our tests on six simple semiconductors and halides, the electrons' coupling lay within 20% of the value that follows from measurements in five (listed by Devreese, arXiv:cond-mat/0004497) and was half of it in CuCl (whose measured phonon we took from memory), and holes, edges of d or f bands and compounds of Pb, Bi or Po weren't tested."}, "notes": ["The remaining notes are on the crystal's structure and ground state.", "r²SCAN puts Cu's and Ag's filled d levels too high, so such a compound's gap is typically 0.8 to 1.5 eV too narrow, and can close."], "caution": "Some of these results are doubtful; see the notes after them.", "values": {"electron_frohlich_coupling": null, "electron_polaron_binding_meV": null, "electron_polaron_mass_m_e": null, "hole_frohlich_coupling": null, "hole_polaron_binding_meV": null, "hole_polaron_mass_m_e": null, "mean_longitudinal_polar_phonon_meV": null}, "structure": {"cell": {"a": 6.589, "b": 3.515, "c": 7.101, "beta": 107.29}, "sites": [["Ag", "2e", 0.1159, 0.25, 0.2529], ["V", "2e", 0.3678, 0.25, 0.7978], ["O", "2e", 0.2068, 0.25, 0.5789], ["O", "2e", 0.5908, 0.25, 0.1302], ["F", "2e", 0.1432, 0.25, 0.9201], ["F", "2e", 0.6196, 0.25, 0.7355]], "relaxed_in": "r²SCAN", "starting_structure": "a calculated one from the Open Quantum Materials Database"}, "ground_state": {"method": "r²SCAN", "program": "dft", "energy_above_hull_meV_per_atom": 9, "magnetic_order": "none"}, "notes_on_the_results": {"notes": ["A vibration at Γ is imaginary, at 99i cm⁻¹, so the crystal would distort. That vibration's kinetic energy is 54% V, 23% F and 14% O. The model can't be solved with that vibration. ε∞, which doesn't depend on the vibrations, is 4.91."]}, "run_times": {"this_property": ["r²SCAN DFPT Γ-point phonons, permittivity and Born charges with their ground state (12 atoms, 144 k-points, further k-points of its own for the field's response): 89 s on 16 vCPUs (Intel Xeon).", "r²SCAN single point with band energies, 6 runs (12 atoms, 60 k-points): from 12 s (bands at 1 k-point) to 43 s (bands at 105 k-points) on 4 vCPUs (Intel Xeon), summing to 1.8 min.", "r²SCAN single point with band energies (12 atoms, 60 k-points, bands at 197 k-points): 10 s on 16 vCPUs (Intel Xeon).", "Together these used 34 vCPU-minutes."]}}